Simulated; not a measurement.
{"formula": "DyCo2In", "space_group": "Pmma", "property": "Bader charges", "method": {"name": "r²SCAN, with Bader's analysis of the density", "program": "our DFT code", "known_error": "In our tests on ten compounds of lanthanides with 4f in the core, our DFT code's charge on the lanthanide was 0.03 to 0.08 e higher than VASP's, and no other element's differed by more."}, "notes": ["Sites are numbered by element in the order of the structure's list, and are given only where an element's atoms differ by 0.05 e or more.", "A Bader charge is not an oxidation state: in a salt it's usually smaller, and in an alloy it also counts how the atoms share the space.", "Our own script averages the atoms' charges, and gives any maximum of the density on a bond between two like atoms of a non-metal or metalloid to those atoms.", "Electrons between the atoms, as in an electride, count as an atom's unless the density has a maximum there.", "The remaining notes are on the crystal's structure and ground state.", "Dy is calculated as trivalent, with its 4f electrons held in the core, so their moment and levels are left out. Its PAW file is pslibrary's, regenerated with an added f projector that was set by agreement with VASP.", "r²SCAN puts the magnetic metals Cr, Fe and Co too low in energy beside many of their compounds, so one that has been made can seem unstable, most of all where that element is among its competing phases.", "r²SCAN can give a metal moments that are too large, or that the real one lacks, and can choose the wrong order."], "caution": "The crystal's structure or ground state is in some doubt; see the notes after the results.", "structure": {"cell": {"a": 4.97, "b": 3.989, "c": 7.26}, "sites": [["Dy", "2e", 0.25, 0, 0.2893], ["Co", "2b", 0, 0.5, 0], ["Co", "2e", 0.25, 0, 0.917], ["In", "2f", 0.25, 0.5, 0.6476]], "relaxed_in": "r²SCAN", "starting_structure": "a calculated one from the Materials Project"}, "values": {"mean_charges_e": {"Dy": 1.44, "Co": -0.4, "In": -0.63}, "charges_of_unlike_sites_e": {"Co1": -0.33, "Co2": -0.48}, "mean_basin_volumes_Å3": {"Dy": 17.4, "Co": 14.3, "In": 26.1}}, "ground_state": {"method": "r²SCAN", "program": "our DFT code", "energy_above_hull_meV_per_atom": 9, "magnetic_order_without_4f_moments": "antiferromagnetic", "kind_of_order_is_decided_in_this_method": false}, "notes_on_the_results": {"notes": ["The remaining notes are on the crystal's structure and ground state.", "The magnetic order is undecided, since the lowest states are too close to rank with confidence."]}, "run_times": {"this_property": ["Our DFT code, r²SCAN single point with Bader charges (16 atoms, 330 k-points, spin-polarised): 52 s on 16 vCPUs (AMD EPYC)."]}}